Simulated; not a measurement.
{"formula": "CdAl4Sb4S", "space_group": "R3m", "property": "point defect", "of": {"defect": "N on S's site"}, "method": {"name": "r²SCAN+rVV10 supercell at one k-point, searched from several starting structures in PBEsol, corrected for its size, and set against HSE06's band edges", "program": "VASP 6.6.1, with our DFT code for the band edges and the permittivity, and pydefect 0.10.1 for the correction", "known_error": "Twenty-four acceptors' levels were 0.26 eV from measured ones on average, and mostly too deep; formation energies were 0.5 eV off for Schottky and Frenkel pairs, nearly all in halides, and a like calculation of neutral oxygen vacancies was 0.8 eV off."}, "notes": ["Charges from +1 to −1 were calculated, in a supercell of 70 atoms whose images lie 11.4 Å apart. There, at one mean-value k-point, away from Γ, VASP relaxed ten defect structures with PBEsol, and then, with r²SCAN+rVV10, the best at each charge that the defect held. A relaxation stops, often at its first step in the second functional, once it is predicted to gain under 4 meV more in the first or 8 meV in the second, and that gain is counted. One that runs out of steps may have up to 50 meV left. The size correction (after Kumagai and Oba) uses a static permittivity of 11.3.", "N₂ is taken as no richer than at 1000 K and 1 bar, and all else is at 0 K.", "Only the nearest neighbours are listed, so longer bonds may be left out.", "The remaining notes are on the crystal's structure and ground state.", "Without spin–orbit coupling, a narrow gap in r²SCAN+rVV10 of a compound of Sb, Te, Hg or Tl can be too wide as well as too narrow.", "With spin–orbit coupling a gap in r²SCAN+rVV10 is usually too narrow, so it needn't be nearer the real one than the gap without."], "caution": "Some of these results are doubtful; see the notes after them.", "structure": {"cell": {"a": 4.325, "c": 52.529}, "sites": [["Cd", "3a", 0, 0, 0], ["Al", "3a", 0, 0, 0.1961], ["Al", "3a", 0, 0, 0.3936], ["Al", "3a", 0, 0, 0.5973], ["Al", "3a", 0, 0, 0.7948], ["Sb", "3a", 0, 0, 0.1452], ["Sb", "3a", 0, 0, 0.5465], ["Sb", "3a", 0, 0, 0.744], ["Sb", "3a", 0, 0, 0.9475], ["S", "3a", 0, 0, 0.3504]], "relaxed_in": "r²SCAN+rVV10", "starting_structure": "a calculated one, made by putting other elements into a structure from the Materials Project or the Crystallography Open Database and relaxing it with the learned potential PET-OMat"}, "values": {"host_band_gap_eV": 1.34, "stable_charges": [0, -1], "transition_levels": [{"charges": "0/-1", "above_valence_band_eV": 0.05, "below_conduction_band_eV": 1.29, "kind": "shallow acceptor"}], "formation_energy_with_fermi_level_at_valence_band_top_eV": {"0": 3.53, "-1": 3.58}, "formation_energy_with_fermi_level_in_mid_gap_eV": 2.91, "growth_for_these_energies": {"favours_the_defect": "most", "chemical_potentials_from_elements_at_0_K_eV": {"N": -3.04, "S": -1.89}, "in_equilibrium_with": ["the phases into which the crystal would decompose, in its place", "elemental Cd", "solid Al₂S₃ from the Materials Project", "solid AlSb from the Materials Project", "solid CdSb from the Materials Project", "solid AlN from the Materials Project"]}}, "ground_state": {"method": "r²SCAN+rVV10", "program": "our DFT code", "energy_above_hull_meV_per_atom": 16, "magnetic_order": "none"}, "notes_on_the_results": {"notes": ["Aligned by the mean electrostatic potential, HSE06's valence-band top lies 0.20 eV below r²SCAN+rVV10's, and its conduction-band bottom 0.17 eV above r²SCAN+rVV10's, whose gap is 0.97 eV with the supercell's settings. These values leave out spin–orbit coupling, which narrows the ground state's gap by 0.20 eV. Unless it is said below, a deep level stays put while those edges move, so its depth changes by that edge's shift.", "The level (0/−1) is shallow: no deeper state of its hole was found by a search that began in PBEsol, and a hydrogen-like model with a calculated band mass of 0.48 free-electron masses binds it by roughly 0.051 eV.", "At a charge of −1, it has 1 Al at 1.83 Å and 3 Cd at 2.25 Å, where S had 1 Al at 2.27 Å and 3 Cd at 2.65 Å.", "These energies put the crystal 16 meV per atom above its competing phases of other formulas, which is within the functional's error, so it is taken as level with them, which narrows the chemical potentials' range or fixes them.", "With the Fermi level at the valence-band top, the formation energy is 5.81 eV at a charge of +1. By these runs that charge is never stable, and in a larger cell the defect may not keep it."]}, "run_times": {"this_property": ["Our DFT code, r²SCAN single point, 2 runs (10 atoms): 10 s (49 k-points) and 15 s (169 k-points) on 4 vCPUs (AMD EPYC).", "Our DFT code, r²SCAN single point with band energies, 2 runs (10 atoms, 49 k-points): 8 s (bands at 3 k-points) and 13 s (bands at 28 k-points) on 4 vCPUs (AMD EPYC).", "Our DFT code, HSE06 single point (10 atoms, 64 k-points): 55 s on 16 vCPUs (Intel Xeon).", "Our DFT code, r²SCAN single point with band energies (10 atoms, 100 k-points, bands at 4 k-points): 16 s on 4 vCPUs (Intel Xeon Platinum 8124M).", "Our DFT code, r²SCAN DFPT Γ-point phonons, permittivity and Born charges with their ground state (10 atoms, 100 k-points, 200-point k-mesh for the density and further k-points of its own for the field's response): 5.7 min on 4 vCPUs (Intel Xeon 6975P-C).", "pydefect, finite-size charge corrections, 10 runs: 2 to 4 s each on 4 vCPUs (Intel Xeon), summing to 31 s.", "Its runs, timed or not, include those on the perfect crystal, and any on an element, but not those behind its hull of competing phases."]}}